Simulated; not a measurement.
{"formula": "La2Ir4SnAs3", "space_group": "P-4m2", "property": "plasma frequency and Fermi velocity", "method": {"name": "r²SCAN", "program": "The DFT code and BoltzTraP2 26.3.1", "known_error": "In our tests on 28 metals, its plasma frequencies missed the measured ones by 13% in the median and were mostly too high, most of all in the magnets Fe and FeSn, at 1.7 and 2.6 times the measured."}, "notes": ["BoltzTraP2 interpolated the bands from 252 irreducible k-points. The sums over the Fermi surface are at 300 K, without spin–orbit coupling. The plasma frequency is Drude's, unscreened. All electrons are taken to have one mean free path λ, which isn't calculated. Correlations that make electrons heavier are left out."], "values": {"plasma_frequency_eV": 3.55, "rms_fermi_velocity_1e5_m_per_s": 3.98, "resistivity_times_mean_free_path_1e-16_ohm_m2": 16.7, "lowest_plasma_frequency_eV": 3.49, "highest_plasma_frequency_eV": 3.58, "resistivity_times_mean_free_path_along_best_axis_1e-16_ohm_m2": 16.4, "resistivity_times_mean_free_path_along_worst_axis_1e-16_ohm_m2": 17.5}, "structure": {"cell": {"a": 4.257, "c": 10.682}, "sites": [["La", "2g", 0, 0.5, 0.2418], ["Ir", "1a", 0, 0, 0], ["Ir", "1b", 0.5, 0.5, 0], ["Ir", "2g", 0, 0.5, 0.6421], ["Sn", "1c", 0.5, 0.5, 0.5], ["As", "1d", 0, 0, 0.5], ["As", "2g", 0, 0.5, 0.8681]], "relaxed_in": "r²SCAN", "starting_structure": "a calculated one from the Alexandria database"}, "ground_state": {"method": "r²SCAN", "program": "dft", "energy_above_hull_meV_per_atom": 77, "magnetic_order": "none"}, "notes_on_the_results": {"notes": ["The plasma frequency is 3.58 eV in the ab plane and 3.49 along c, with a root mean square of 3.55. On their own k-mesh, these sums have 0.59 states per eV and atom at the Fermi level.", "The resistivity times λ is 16.4 × 10⁻¹⁶ Ω m² in the ab plane and 17.5 along c, with a harmonic mean of 16.7."]}, "run_times": {"this_property": ["r²SCAN single point with band energies (10 atoms, 256 k-points, bands at 50 k-points): 35 s on 4 vCPUs (AMD EPYC).", "r²SCAN single point with band energies, 4 runs (10 atoms, 256 k-points): from 14 s (bands at 115 k-points) to 37 s (bands at 320 k-points) on 16 vCPUs (AMD EPYC), summing to 2.0 min.", "BoltzTraP2, band interpolation and Boltzmann transport, 3 runs (10 atoms, 7 bands): from 5 s (50 irreducible k-points) to 6 s (252 irreducible k-points) on 4 vCPUs (Intel Xeon), summing to 16 s.", "Together these used 35 vCPU-minutes."]}}